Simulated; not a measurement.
{"formula": "Ca3Pt4Ga7", "space_group": "C2/m", "property": "orbital make-up of the electronic states", "method": {"name": "r²SCAN, with Löwdin's projections of the states", "program": "our DFT code", "known_error": "In our tests on 61 crystals, our DFT code and VASP agreed within 0.05 eV on a centre and 1 point on a share nine times in ten, but another choice of orbitals often changes a share by 10 to 60% of itself, and typically moves a centre by 0.1 eV, or by 0.3 for an early metal's d and 0.7 for a metal's p."}, "notes": ["Our DFT code projects the states on free atoms' orbitals, made orthogonal by Löwdin's method, and our own script averages over energy, so counts and shares are approximate.", "A shell's centre is the mean energy of the middle 80% of its filled states, over all its element's atoms, and its marks are the means around their 10% and 90% points. Its count includes its share of the bonds, so a formally empty shell has one too.", "Energies are from the Fermi level, and states are counted down to −12 eV, or −17 for Ga 4s and Ga 4p. A shell may have gaps between its marks, so its centre is a mean and needn't be a level. Weight in a distant band can pull a mark far out, and the centre too.", "Densities of states are of both spins, and are converged to about 5%, except beside narrow peaks and in dips. Those at the Fermi level are averaged over about 0.1 eV, so beside a steep edge they take in its tail.", "The rest of the states lies in shells that aren't named, such as most elements' outer s, or in no orbital, as between the atoms. Most metals' empty p shells aren't projected on, so their neighbours' counts and shares take in part of that weight.", "The empty d shell of Ca is projected on for the shares, and not for the counts.", "The d shell of Ca is wide enough to take in part of the neighbours' states, so its weight at the Fermi level can be too high.", "These states are calculated without spin–orbit coupling, which would split Pt 5d."], "values": {"filled_shells": {"Pt 5d": {"electrons_per_atom": 9.1, "centre_eV": -3.61, "lower_mark_eV": -5.1, "upper_mark_eV": -2.1}, "Ga 4s": {"electrons_per_atom": 1.2, "centre_eV": -6.58, "lower_mark_eV": -9.5, "upper_mark_eV": -1.6}, "Ga 4p": {"electrons_per_atom": 2.3, "centre_eV": -3.48, "lower_mark_eV": -7.7, "upper_mark_eV": -0.5}}, "states_at_the_fermi_level_per_eV_per_atom": 0.34, "mean_states_per_eV_per_atom_in_ranges_from_the_fermi_level": {"−1.5 to 0 eV": 0.39, "−0.3 to 0 eV": 0.38, "0 to 0.3 eV": 0.38, "0 to 1.5 eV": 0.36}, "shares_at_the_fermi_level_percent": {"Ga 4p": 50, "Pt 5d": 17, "Ca 3d": 17, "Ga 4s": 8, "the rest": 8}, "states_at_the_fermi_level_per_eV_per_atom_of_its_element": {"Ca 3d": 0.26, "Pt 5d": 0.21, "Ga 4s": 0.054, "Ga 4p": 0.33}}, "structure": {"cell": {"a": 15.672, "b": 4.309, "c": 9.177, "beta": 123.37}, "sites": [["Ca", "2a", 0, 0, 0], ["Ca", "4i", 0.3033, 0, 0.2979], ["Pt", "4i", 0.1211, 0, 0.8438], ["Pt", "4i", 0.3423, 0, 0.7112], ["Ga", "2c", 0, 0, 0.5], ["Ga", "4i", 0.1541, 0, 0.4297], ["Ga", "4i", 0.3208, 0, 0.9693], ["Ga", "4i", 0.4977, 0, 0.2918]], "relaxed_in": "r²SCAN", "starting_structure": "a calculated one from the Alexandria database"}, "ground_state": {"method": "r²SCAN", "program": "our DFT code", "energy_above_hull_meV_per_atom": 41, "magnetic_order": "none"}, "notes_on_the_results": {"notes": ["Within 1.5 eV of the Fermi level the density of states, per eV and atom and averaged over about 0.1 eV, is highest (0.45) at +0.30 eV. Within 1.5 eV of the Fermi level it is lowest (0.29) at +1.20 eV."]}, "run_times": {"this_property": ["Our DFT code, r²SCAN single point with density of states, 2 runs (14 atoms, 9×9×9 k-mesh, 17×17×17 k-mesh for the density of states): 2.4 to 2.5 min each on 16 vCPUs (AMD EPYC).", "Of these, the runs added for the analysis of the shells (methods run: r²SCAN) used 41 vCPU-minutes.", "Of these, the runs added for the analysis of the Fermi level (methods run: r²SCAN) used 39 vCPU-minutes.", "A calculation may also rest on runs that weren't added for it."]}}